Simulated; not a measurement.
{"formula": "TlPbCoCl5", "space_group": "C2/c", "property": "magnetic ordering temperature, exchange couplings and magnons", "method": {"name": "r²SCAN+U+rVV10 (U = 2.3 eV on Co) fit to collinear orders' energies, with a classical Monte Carlo", "program": "The DFT code and UppASD 6.0.2", "known_error": "On oxides and fluorides with a U it was mostly too low, and came within a quarter of the measured ordering temperature for 7 of 9 in our first test but only 1 of 11 in a second, where it gave 0.1 to 2 times the measured one, and it was far too high for a ferromagnetic iodide."}, "notes": ["These values belong to the calculated collinear order, which may well not be the real one, and another order would have others.", "The couplings are from the energies of collinear orders, with the relaxed crystal held. 15 runs were made, in cells of up to 32 atoms. The k-meshes have 12 to 27 points.", "The model leaves out anisotropy, which can hold a collinear order against a small gain.", "The Curie–Weiss temperature is much rougher than an ordering temperature, and can have the wrong sign where couplings compete.", "A coupling's neighbours are the number of such pairs that an atom of its first site has, on average.", "With the same couplings, quantum spins S would have mean-field and Curie–Weiss temperatures (S + 1)/S times as large as these classical ones.", "With a U the couplings and magnons may still be too strong. Classical spins order too low, which can hide that in the temperature.", "The values leave out spin–orbit coupling.", "The remaining notes are on the crystal's structure and ground state.", "In our tests on five chlorides and bromides, the gap in r²SCAN with a U was up to 1.5 eV too narrow.", "With spin–orbit coupling a gap in r²SCAN+U+rVV10 is usually too narrow, so it needn't be nearer the real one than the gap without.", "r²SCAN+U+rVV10 can choose the wrong magnetic order, or give one to a crystal that really has none."], "caution": "Some of these results are doubtful; see the notes after them.", "values": {"neel_temperature_K": null, "mean_field_temperature_K": null, "curie_weiss_temperature_K": -2.6, "model_keeps_the_order": false, "magnon_bandwidth_meV": null, "mean_spins_with_what_they_induce_μB": {"Co": 3.0}, "chief_couplings": [{"pair": "Co–Co", "distance_Å": 5.34, "neighbours": 2, "spins": "opposed", "J_meV": -0.09}, {"pair": "Co–Co", "distance_Å": 6.6, "neighbours": 2, "spins": "opposed", "J_meV": -0.01}, {"pair": "Co–Co", "distance_Å": 7.58, "neighbours": 4, "spins": "parallel", "J_meV": 0.01}, {"pair": "Co–Co", "distance_Å": 8.9, "neighbours": 2, "spins": "parallel", "J_meV": -0.05}, {"pair": "Co–Co", "distance_Å": 9.13, "neighbours": 2, "spins": "opposed", "J_meV": -0.21}]}, "structure": {"cell": {"a": 8.898, "b": 12.265, "c": 9.636, "beta": 113.51}, "sites": [["Tl", "4e", 0, 0.3576, 0.25], ["Pb", "4a", 0, 0, 0], ["Co", "4e", 0, 0.6839, 0.25], ["Cl", "4e", 0, 0.1118, 0.25], ["Cl", "8f", 0.1291, 0.2113, 0.6361], ["Cl", "8f", 0.1689, 0.422, 0.9464]], "relaxed_in": "r²SCAN+U+rVV10 (U = 2.3 eV on Co)", "starting_structure": "a calculated one from the Alexandria database"}, "ground_state": {"method": "r²SCAN+U+rVV10", "program": "dft", "energy_above_hull_meV_per_atom": 79, "magnetic_order": "antiferromagnetic"}, "notes_on_the_results": {"notes": ["They are fitted to E = −Σ J e·e over pairs of unit vectors, so a positive J favours parallel spins. There are 6 couplings, out to 9.1 Å, which take in those of longer bonds. Of the couplings, 1 is too small to tell from none, and taken as none. The fit misses the energies by 0.01 meV per spin, where those energies span 0.63 meV per spin.", "All of one atom's couplings add up to: Co +0.57 meV. In such a sum each counts as positive where it favours this order. In the model, parallel spins lie 0.63 meV per spin above this order, with the structure held.", "Cooled in UppASD, the model ends in a spiral or canted state, 0.03 meV per spin below this order. That gain is 10.0% of the cooled state's energy. In that state the Co–Co pairs at 5.34 Å that are opposed in this order have a mean cosine of −0.65, and the Co–Co pairs at 8.90 Å that are parallel in this order have a mean cosine of −0.65.", "In a classical Monte Carlo (UppASD) the cooled state orders at 1.4 K, against 2.4 K in mean field. Since that state isn't the collinear order that was calculated, neither of its temperatures is given as a value. The order's stiffness depends on distant couplings, which stand in for all longer ones, so the Monte Carlo's figure is rough."]}, "run_times": {"this_property": ["r²SCAN+U+rVV10 single point, 15 runs (spin-polarised): from 9 s to 36 s (both of those: 32 atoms, 12 k-points) on 16 vCPUs, summing to 6.2 min.", "UppASD, classical Heisenberg Monte Carlo temperature scan with the model's ground state (2 spins and 12 couplings per cell, supercells of some thousands of spins): 14 s on 16 vCPUs (Intel Xeon).", "Together these used 1.7 vCPU-hours."]}}